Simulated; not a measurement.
{"formula": "DyNiSb", "space_group": "F-43m", "property": "relaxed structure and ground state", "method": {"name": "r²SCAN+D4", "program": "our DFT code", "in_general": "The crystal is relaxed with density functional theory in our DFT code, a plane-wave PAW code, using r²SCAN+D4, with spin. That is r²SCAN, a meta-GGA functional, with the D4 correction for dispersion forces. DFT starts from a learned potential's guess (PET-MAD or PET-OMat) where that lies near the starting structure, and from the starting structure too where the guess goes far. A few collinear magnetic orders are tried wherever a moment survives, and the relaxation keeps the starting symmetry unless such an order lowers it. All this is at 0 K, for perfectly ordered crystals, without zero-point energy, spin–orbit coupling or a Hubbard U. D4 adds an attraction between pairs of atoms, whose strength goes by their elements, their numbers of neighbours and their estimated charges, and a term for triples. For many elements the pairs' strength can change abruptly with the number of neighbours, which put steps of up to 40 meV per atom in the energies of their measured crystals as we scaled the cells. Such steps turned up with Be, Na, Mg, K, Ca, Cr, Mn, Fe, Co, Ni, Rb, Sr, Tc, Ru, Pd, In, Sn, Cs, Ba, Eu, Re, Os, Tl and Pb, though seldom with some of them. Smaller ones, of up to about 7 meV per atom, also turned up with some of the other elements, most often Mo and W.", "caveats": ["Holding 4f in the core leaves false steps in formation energy. Beyond La's own error against measurement, our sesquioxides in plain r²SCAN are bound too weakly by 0.4 eV for each Pr, 0.25 for Nd and 0.1 for Sm, and too strongly by up to 0.1 for Tb to Er and 0.2 for Tm.", "The steps are smaller in alloys. The energy above competing phases mostly cancels these steps. A frozen 4f shell overstates the lanthanides' contraction. In our r²SCAN tests against measured cells, insulators' volumes were typically 2% too large with Pr or Nd and 1 to 2% too small with Dy to Tm, against 0.5% too large with Y, La or Lu.", "Our PAW files hold the 4f electrons of Dy in the core, as those of a trivalent ion, so its 4f moments and levels are left out unless a method treats that shell by name."]}, "notes": ["Dy is calculated as trivalent, with its 4f electrons held in the core, so their moment and levels are left out. Its PAW file is pslibrary's, regenerated by Quantum ESPRESSO 7.5's atomic code with an added f projector that was set by agreement with VASP.", "Holding 4f in the core leaves false steps in formation energy. Beyond La's own error against measurement, our sesquioxides in plain r²SCAN are bound too weakly by 0.4 eV for each Pr, 0.25 for Nd and 0.1 for Sm, and too strongly by up to 0.1 for Tb to Er and 0.2 for Tm. Gd's and Lu's, with 4f in the valence, are 0.15 and 0.2 too weak on that scale. The steps are smaller in alloys. The energy above competing phases mostly cancels these steps. A frozen 4f shell overstates the lanthanides' contraction. In our r²SCAN tests against measured cells, insulators' volumes were typically 2% too large with Pr or Nd and 1 to 2% too small with Dy to Tm, against 0.5% too large with Y, La or Lu.", "The dispersion term of r²SCAN+D4 can change abruptly with an atom's number of neighbours. As we scaled measured crystals' cells, this put steps of up to 12 meV per atom in the energies of some with Ni. We didn't check this crystal or its elements' references for such a step. One could make its cell and energy wrong."], "values": {"volume_Å3_per_atom": 20.73, "density_g_per_cm3": 9.16, "formation_energy_eV_per_atom": -1.021, "band_gap_eV": 0.42, "least_direct_gap_eV": 1.34, "magnetic_order_without_4f_moments": "none"}, "structure": {"cell": {"a": 6.289}, "sites": [["Dy", "4a", 0, 0, 0], ["Ni", "4c", 0.25, 0.25, 0.25], ["Sb", "4b", 0.5, 0.5, 0.5]], "relaxed_in": "r²SCAN+D4", "starting_structure": "a measured one from the Crystallography Open Database", "before_relaxation": {"space_group": "F-43m", "cell": {"a": 6.308}, "sites": [["Dy", "4a", 0, 0, 0], ["Ni", "4c", 0.25, 0.25, 0.25], ["Sb", "4b", 0.5, 0.5, 0.5]]}}, "measured": ["Measured at an unlisted temperature: a = 6.308 Å (Proc. Rare Earth Res. Conf., 11th 2, 642, 1974; COD 1524279). The relaxed volume is 0.9% smaller."], "notes_on_the_results": {"notes": ["Relaxed DyNiSb: space group F-43m, 3 atoms in the primitive cell, 20.73 Å³ per atom, 9.16 g/cm³", "Neighbours: Dy has 4 Ni at 2.72 Å and 6 Sb at 3.14 Å. Ni has 4 Sb at 2.72 Å and 4 Dy at 2.72 Å. Sb has 4 Ni at 2.72 Å and 6 Dy at 3.14 Å.", "Formation energy: −1.021 eV per atom, from hcp Dy (space group P6_3/mmc, with weak ferromagnetic 5d moments in r²SCAN+D4), ferromagnetic fcc Ni (space group Fm-3m) and rhombohedral Sb (space group R-3m).", "Magnetism: no moments survive from a start with parallel spins. Dy's 4f moment is left out, since its 4f electrons are held in the core.", "Band gap (r²SCAN+D4): 0.42 eV, indirect, from Γ to X. The least direct gap is 1.34 eV, at a point near k = (0.17, 0.06, 0). Here k is in the reciprocal axes of the conventional cell."]}, "run_times": {"this_calculation": ["Our DFT code, r²SCAN+D4 single point, 3 runs (3 atoms): from 4 s (5×5×5 k-mesh, spin-polarised) to 6 s (864 k-points) on 4 vCPUs, summing to 14 s.", "Our DFT code, r²SCAN+D4 relaxation (3 atoms, 7×7×7 k-mesh, 4 steps): 4 s on 4 vCPUs (AMD EPYC).", "Our DFT code, r²SCAN+D4 single point with band energies, 3 runs (3 atoms, 7×7×7 k-mesh): from 3 s (bands at 11 k-points) to 4 s (bands at 73 k-points) on 4 vCPUs (AMD EPYC), summing to 10 s.", "Together these used 1.9 vCPU-minutes."]}}